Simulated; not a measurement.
{"formula": "HoPt2", "space_group": "Fd-3m", "property": "relaxed structure and ground state", "method": {"name": "revPBE+D3", "program": "our DFT code", "in_general": "The crystal is relaxed with density functional theory in our DFT code, a plane-wave PAW code, using revPBE+D3, with spin. That is revPBE, a GGA functional, with the D3(BJ) correction for dispersion forces. DFT starts from a learned potential's guess (PET-MAD or PET-OMat) where that lies near the starting structure, and from the starting structure too where the guess goes far. A few collinear magnetic orders are tried wherever a moment survives, and the relaxation keeps the starting symmetry unless such an order lowers it. All this is at 0 K, for perfectly ordered crystals, without zero-point energy, spin–orbit coupling or a Hubbard U.", "caveats": ["Holding 4f in the core can leave false steps in formation energy against La and Lu, which keep it in the valence. We haven't measured them in revPBE+D3. A frozen 4f shell overstates the lanthanides' contraction. In our r²SCAN tests against measured cells, insulators' volumes were typically 2% too large with Pr or Nd and 1 to 2% too small with Dy to Tm, against 0.5% too large with Y, La or Lu.", "Our PAW files hold the 4f electrons of Ho in the core, as those of a trivalent ion, so its 4f moments and levels are left out unless a method treats that shell by name."]}, "notes": ["Ho is calculated as trivalent, with its 4f electrons held in the core, so their moment and levels are left out. Its PAW file is pslibrary's, regenerated by Quantum ESPRESSO 7.5's atomic code with an added f projector that was set by agreement with VASP.", "Holding 4f in the core can leave false steps in formation energy against La and Lu, which keep it in the valence. We haven't measured them in revPBE+D3. A frozen 4f shell overstates the lanthanides' contraction. In our r²SCAN tests against measured cells, insulators' volumes were typically 2% too large with Pr or Nd and 1 to 2% too small with Dy to Tm, against 0.5% too large with Y, La or Lu."], "structure": {"origin_choice": 2, "cell": {"a": 7.557}, "sites": [["Ho", "8a", 0.125, 0.125, 0.125], ["Pt", "16d", 0.5, 0.5, 0.5]], "relaxed_in": "revPBE+D3", "starting_structure": "a measured one from the Crystallography Open Database", "before_relaxation": {"space_group": "Fd-3m", "origin_choice": 2, "cell": {"a": 7.586}, "sites": [["Ho", "8a", 0.125, 0.125, 0.125], ["Pt", "16d", 0.5, 0.5, 0.5]]}}, "values": {"volume_Å3_per_atom": 17.99, "density_g_per_cm3": 17.08, "formation_energy_eV_per_atom": -1.057, "band_gap_eV": 0.0, "magnetic_order_without_4f_moments": "none"}, "measured": ["Measured at an unlisted temperature: a = 7.586 Å (Transactions of the Metallurgical Society of AIME 236, 1509, 1966; COD 1537883). The relaxed volume is 1.1% smaller."], "notes_on_the_results": {"notes": ["Relaxed HoPt₂: space group Fd-3m, 6 atoms in the primitive cell, 17.99 Å³ per atom, 17.08 g/cm³", "Neighbours: Ho has 12 Pt at 3.13 Å and 4 Ho at 3.27 Å. Pt has 6 Pt at 2.67 Å and 6 Ho at 3.13 Å [icosahedron].", "Formation energy: −1.057 eV per atom, from hcp Ho (space group P6_3/mmc) and fcc Pt (space group Fm-3m).", "Magnetism: no moments. No lower state came from starting with parallel or opposed spins. Ho's 4f moment is left out, since its 4f electrons are held in the core.", "Band gap (revPBE+D3): none, so it is a metal. The density of states at the Fermi level, averaged over about 0.1 eV, is 0.52 per eV per atom."]}, "run_times": {"this_calculation": ["The learned potential PET-OMat, first guess at the structure, which DFT may not use (6 atoms): 7 s on 4 vCPUs (AMD EPYC).", "Our DFT code, revPBE+D3 single point, 12 runs: from 3 s (6 atoms, 7×7×7 k-mesh, light settings) to 28 s (12 atoms, 216 k-points, spin-polarised, light settings) on 4 vCPUs (Intel Xeon), summing to 1.9 min.", "Our DFT code, revPBE+D3 relaxation (6 atoms, 7×7×7 k-mesh, 5 steps): 15 s on 4 vCPUs (Intel Xeon).", "Our DFT code, revPBE+D3 single point with band energies (6 atoms, 432 k-points, bands at 72 k-points): 5 s on 4 vCPUs (Intel Xeon).", "s-dftd3, D3 dispersion energies at several volumes (6 atoms): 1 s on 4 vCPUs (AMD EPYC).", "Together these used 9.5 vCPU-minutes."]}}